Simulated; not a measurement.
{"material": "amorphous Sb₃₂Ge₂₅Ga₁₃Se₃₀", "nominal_atomic_percent": {"Ga": 13.0, "Ge": 25.0, "Sb": 32.0, "Se": 30.0}, "how_its_cells_were_made": "A learned potential (a NEP) cooled 6 melts of about 100 atoms (starting temperature 1200 K) at 0.7 K/ps, under 0.3 GPa, and another, PET-MAD, annealed them. VASP, in r²SCAN+rVV10 without spin, then relaxed each glass's atoms and volume at 0 K. The melts were cooled under a load, which was chosen to bring six trial glasses near their measured densities. So fast a quench leaves more disorder than a real glass has, and the composition may really crystallise or unmix.", "cell": "Number 1 of 6. One cell's values scatter about the glass's.", "atoms_in_the_cell": {"Ga": 13, "Ge": 24, "Sb": 31, "Se": 29}, "structure": {"method": "A learned potential's quench, last relaxed in r²SCAN+rVV10 by our DFT code.", "cubic_cell_side_angstrom": 13.853, "positions_angstrom": {"Ga": [[0.88, 7.53, 11.98], [11.15, 13.06, 10.03], [10.02, 9.58, 9.96], [3.56, 4.67, 3.5], [4.61, 0.78, 7.62], [13.58, 10.83, 7.6], [2.15, 10.39, 2.84], [11.51, 6.4, 0.65], [12.06, 7.2, 4.6], [5.81, 4.86, 12.18], [4.86, 12.23, 10.44], [7.14, 1.8, 9.64], [1.46, 5.87, 6.67]], "Ge": [[1.63, 3.74, 10.61], [10.15, 6.34, 5.99], [4.06, 8.24, 5.55], [13.81, 8.63, 1.46], [8.53, 10.3, 6.35], [10.15, 12.15, 13.28], [13.66, 3.6, 13.46], [2.17, 1.43, 2.27], [6.88, 13.58, 0.43], [5.86, 11.76, 12.68], [2.9, 13.66, 10.48], [1.44, 10.05, 9.34], [2.21, 8.17, 3.93], [7.48, 4.14, 3.48], [8.35, 1.28, 11.82], [11.83, 10.08, 2.04], [4.49, 8.41, 11.63], [9.31, 3.24, 13.6], [13.68, 2.15, 1.67], [8.08, 5.0, 1.21], [8.12, 7.85, 6.04], [3.64, 2.25, 10.69], [8.65, 6.52, 9.9], [3.09, 13.75, 4.13]], "Sb": [[4.15, 10.8, 6.39], [9.5, 3.88, 5.17], [7.64, 10.2, 8.87], [6.83, 11.66, 4.76], [9.48, 9.94, 0.71], [12.1, 3.38, 3.45], [7.82, 0.53, 5.32], [11.04, 11.29, 6.13], [0.99, 11.53, 0.68], [6.22, 9.26, 13.62], [10.3, 13.31, 4.08], [4.12, 9.95, 9.25], [10.75, 5.64, 8.51], [6.78, 7.52, 8.33], [8.13, 12.44, 11.58], [4.85, 9.99, 2.29], [12.23, 0.09, 0.31], [2.83, 13.64, 0.23], [0.2, 4.14, 8.29], [7.35, 1.61, 2.72], [1.41, 2.28, 6.37], [4.77, 12.83, 2.13], [0.75, 12.06, 11.12], [12.87, 12.48, 2.67], [8.38, 12.01, 2.29], [9.02, 3.3, 7.95], [6.21, 7.48, 4.11], [1.63, 11.71, 5.23], [12.66, 1.28, 5.4], [10.22, 1.78, 1.89], [11.43, 1.73, 7.98]], "Se": [[0.26, 2.05, 11.69], [3.64, 6.62, 7.25], [5.07, 2.53, 12.53], [2.98, 6.63, 2.27], [1.43, 4.36, 4.67], [4.03, 2.91, 1.98], [4.76, 1.27, 5.3], [0.68, 7.76, 9.66], [6.01, 5.9, 0.47], [10.92, 9.31, 4.14], [9.52, 6.78, 1.88], [12.63, 8.15, 13.12], [1.58, 5.2, 12.64], [13.35, 13.03, 9.01], [7.99, 4.56, 11.11], [2.5, 9.05, 12.84], [11.58, 9.14, 8.19], [2.49, 13.73, 8.09], [13.13, 6.39, 2.49], [5.63, 4.93, 4.89], [6.34, 13.37, 8.69], [10.73, 1.3, 11.18], [5.03, 2.94, 8.77], [9.32, 7.98, 11.63], [0.38, 7.85, 5.66], [11.4, 11.08, 11.38], [11.41, 4.58, 12.91], [4.27, 6.12, 10.85], [9.95, 13.3, 7.94]]}}, "density": {"method": "The volume that VASP's r²SCAN+rVV10 gave after the learned potential's quench.", "known_error": "It was about 4% under the measured density in 32 chalcogenide glasses and films.", "g_per_cm3": 5.44}, "thermal_conductivity": {"method": "Calculated by the harmonic theory of Allen and Feldman, in r²SCAN+rVV10 without spin, by our plane-wave PAW DFT code. That relaxed the cell's atoms again at its volume, to 0.003 eV/Å, and found its force constants by perturbation theory, at 420 eV and Γ. They were interpolated to 4×4×4 wavevectors. The long-ranged forces of the Born charges are left out in this cell, where the filled and empty levels at that k-point, which may be a defect's, lie within 0.5 eV, and the levels there are smeared by 0.05 eV. A mode's diffusivity sums its couplings to the others by the heat flux, and we gave that sum's delta function a Gaussian's standard deviation of 0.42 meV, which is four spacings of the lower half of the modes. The modes have Bose–Einstein statistics, and the structure is frozen at every temperature. Anharmonicity, the long free paths of sound waves, any electrons' heat and a film's interfaces are left out.", "known_error": "It usually reads low, and it failed its check on changes. For about 35 chalcogenide glasses and films at room temperature, it gave a median of about 0.75 of the measured value, and 0.6 to 1.15 for eight in ten. Most bulk selenides read about 0.7, as did Ge₂Sb₂Te₅, the best-measured film, while one laboratory's films and two Te-rich glasses mostly read high. It followed the changes among bulk Ge–Ga–Se glasses, but among like tellurides it did worse than assuming none. Other temperatures are unchecked, and many such glasses soften or crystallise below 600 K.", "at_300_k_w_per_m_k": 0.195, "along_x_y_and_z_at_300_k_w_per_m_k": [0.199, 0.196, 0.189], "by_temperature_w_per_m_k": {"100 K": 0.177, "150 K": 0.188, "200 K": 0.192, "250 K": 0.194, "300 K": 0.195, "400 K": 0.196, "500 K": 0.196, "600 K": 0.197}}, "run_times": ["r²SCAN+rVV10 relaxation, perturbation theory and Allen–Feldman sums in our DFT code (97 atoms): 2,715 s on 16 vCPUs (AMD EPYC)."]}